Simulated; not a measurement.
{"formula": "PtAuSb", "space_group": "C2/m", "property": "orbital make-up of the electronic states", "method": {"name": "r²SCAN, with Löwdin's projections of the states", "program": "our DFT code", "known_error": "In our tests on 61 crystals, our DFT code and VASP agreed within 0.05 eV on a centre and 1 point on a share nine times in ten, but another choice of orbitals often changes a share by 10 to 60% of itself, and typically moves a centre by 0.1 eV, or by 0.3 for an early metal's d and 0.7 for a metal's p."}, "notes": ["Our DFT code projects the states on free atoms' orbitals, made orthogonal by Löwdin's method, and our own script averages over energy, so counts and shares are approximate.", "A shell's centre is the mean energy of the middle 80% of its filled states, over all its element's atoms, and its marks are the means around their 10% and 90% points. Its count includes its share of the bonds, so a formally empty shell has one too.", "Energies are from the Fermi level, and states are counted down to −12 eV, or −17 for Sb 5s and Sb 5p. A shell may have gaps between its marks, so its centre is a mean and needn't be a level. Weight in a distant band can pull a mark far out, and the centre too.", "Densities of states are of both spins, and are converged to about 5%, except beside narrow peaks and in dips. Those at the Fermi level are averaged over about 0.1 eV, so beside a steep edge they take in its tail.", "The rest of the states lies in shells that aren't named, such as most elements' outer s, or in no orbital, as between the atoms. Most metals' empty p shells aren't projected on, so their neighbours' counts and shares take in part of that weight.", "These states are calculated without spin–orbit coupling, which would split Au 5d, Pt 5d and Sb 5p."], "structure": {"cell": {"a": 12.039, "b": 3.81, "c": 5.449, "beta": 109.5}, "sites": [["Pt", "4i", 0.1399, 0, 0.1721], ["Au", "4i", 0.4775, 0, 0.2375], ["Sb", "4i", 0.1931, 0, 0.6967]], "relaxed_in": "r²SCAN", "starting_structure": "a calculated one from the Alexandria database"}, "values": {"filled_shells": {"Pt 5d": {"electrons_per_atom": 9.1, "centre_eV": -3.4, "lower_mark_eV": -5.7, "upper_mark_eV": -1.6}, "Au 5d": {"electrons_per_atom": 9.7, "centre_eV": -4.42, "lower_mark_eV": -6.1, "upper_mark_eV": -2.3}, "Sb 5s": {"electrons_per_atom": 1.8, "centre_eV": -9.51, "lower_mark_eV": -11.7, "upper_mark_eV": -2.3}, "Sb 5p": {"electrons_per_atom": 3.1, "centre_eV": -4.21, "lower_mark_eV": -7.2, "upper_mark_eV": -0.9}}, "states_at_the_fermi_level_per_eV_per_atom": 0.38, "mean_states_per_eV_per_atom_in_ranges_from_the_fermi_level": {"−1.5 to 0 eV": 0.45, "−0.3 to 0 eV": 0.44, "0 to 0.3 eV": 0.36, "0 to 1.5 eV": 0.37}, "shares_at_the_fermi_level_percent": {"Sb 5p": 32, "Pt 5d": 28, "Au 5d": 9, "Sb 5s": 8, "the rest": 23}, "states_at_the_fermi_level_per_eV_per_atom_of_its_element": {"Pt 5d": 0.32, "Au 5d": 0.1, "Sb 5s": 0.095, "Sb 5p": 0.37}}, "ground_state": {"method": "r²SCAN", "program": "our DFT code", "energy_above_hull_meV_per_atom": 112, "magnetic_order": "none"}, "notes_on_the_results": {"notes": ["Within 1.5 eV of the Fermi level the density of states, per eV and atom and averaged over about 0.1 eV, is highest (0.60) at the lower end of that range. Within 1.5 eV of the Fermi level it is lowest (0.34) at −0.60 eV."]}, "run_times": {"this_property": ["Our DFT code, r²SCAN single point with density of states (6 atoms, 700 k-points, 4,212-point k-mesh for the density of states): 1.8 min on 16 vCPUs (Intel Xeon)."]}}